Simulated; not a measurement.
{"material": "amorphous Sn₅₁In₂₃Hf₁₇Zn₉ oxide", "nominal_atomic_percent": {"Hf": 6.08, "In": 8.23, "O": 64.22, "Sn": 18.25, "Zn": 3.22}, "how_its_cells_were_made": "The learned potential PET-MAD-S 1.6 cooled 6 melts of about 98 atoms (starting temperature 3600 to 4000 K) at 78 to 250 K/ps, with its pressure corrected to DFT's, to 45% of their starting temperature, and then to 300 K in a few ps. VASP, in r²SCAN+rVV10 without spin, then relaxed each glass's atoms and volume at 0 K. Springs kept the hot anions from pairing. So fast a quench leaves more disorder than a real glass has, and the composition may really crystallise or unmix.", "cell": "Number 6 of 6. One cell's values scatter about the glass's.", "atoms_in_the_cell": {"Hf": 6, "In": 8, "O": 63, "Sn": 18, "Zn": 3}, "structure": {"method": "A learned potential's quench, last relaxed in r²SCAN+rVV10 by our DFT code.", "cubic_cell_side_angstrom": 10.894, "positions_angstrom": {"Hf": [[1.85, 6.98, 6.1], [0.86, 4.22, 0.75], [4.63, 9.42, 4.92], [4.4, 1.6, 2.96], [2.9, 1.93, 10.56], [8.79, 9.3, 10.29]], "In": [[7.91, 7.11, 7.71], [9.81, 4.95, 6.5], [5.91, 3.03, 8.12], [3.34, 6.21, 3.45], [10.07, 8.61, 5.45], [8.57, 6.12, 0.42], [9.71, 10.81, 3.07], [9.09, 3.35, 9.14]], "O": [[7.97, 3.14, 1.75], [4.32, 2.03, 9.18], [4.91, 3.44, 1.4], [7.76, 4.9, 3.89], [1.0, 2.42, 10.61], [9.01, 2.05, 4.35], [1.52, 8.26, 1.99], [5.23, 4.73, 9.26], [0.84, 2.11, 5.05], [3.06, 1.75, 6.58], [3.87, 6.48, 1.49], [6.61, 5.58, 0.89], [5.24, 0.52, 4.51], [7.12, 2.86, 9.76], [7.51, 0.0, 9.7], [9.13, 6.92, 6.08], [6.24, 7.43, 8.95], [2.97, 10.74, 3.85], [0.71, 8.56, 6.96], [1.21, 6.15, 0.09], [6.0, 0.78, 1.51], [0.13, 3.05, 2.34], [4.8, 4.35, 6.75], [1.8, 5.04, 2.49], [5.13, 9.97, 8.78], [6.84, 8.73, 0.48], [10.77, 10.61, 4.94], [8.28, 0.54, 6.46], [6.02, 2.73, 3.78], [3.25, 6.97, 7.42], [1.38, 8.19, 9.56], [8.5, 10.63, 1.17], [9.22, 7.25, 9.51], [0.59, 7.24, 4.43], [5.44, 8.91, 3.17], [6.09, 9.35, 6.23], [3.17, 10.05, 6.51], [0.42, 0.07, 1.86], [10.18, 4.81, 10.27], [0.62, 5.8, 7.52], [7.71, 10.8, 3.75], [9.37, 1.98, 10.67], [5.18, 5.29, 3.81], [9.39, 8.7, 3.46], [0.62, 0.49, 7.21], [10.48, 4.48, 4.62], [5.8, 1.09, 7.17], [9.54, 7.95, 0.91], [10.47, 10.26, 9.85], [3.17, 1.08, 1.41], [2.44, 0.19, 9.28], [3.34, 7.76, 4.81], [2.82, 4.01, 10.86], [3.68, 9.27, 0.47], [10.04, 2.98, 7.32], [4.01, 6.92, 9.98], [8.42, 9.13, 8.16], [7.15, 3.16, 6.22], [8.35, 5.01, 8.02], [2.31, 5.07, 5.25], [3.17, 2.83, 3.91], [9.89, 5.53, 2.03], [6.27, 6.44, 6.48]], "Sn": [[6.4, 4.27, 2.45], [1.35, 3.73, 3.94], [10.06, 1.43, 6.08], [6.32, 4.78, 5.39], [0.19, 6.53, 9.3], [9.3, 3.75, 3.17], [7.03, 1.41, 5.02], [7.52, 1.48, 0.29], [1.92, 0.45, 5.48], [4.9, 6.22, 7.99], [4.55, 5.08, 0.19], [0.99, 9.89, 8.49], [6.95, 10.4, 7.74], [10.65, 7.42, 2.57], [3.95, 0.49, 7.89], [6.79, 9.91, 2.2], [5.21, 8.62, 10.23], [2.53, 7.65, 0.37]], "Zn": [[3.36, 3.47, 5.89], [10.82, 0.89, 0.25], [2.17, 10.25, 2.1]]}}, "density": {"method": "The volume that VASP's r²SCAN+rVV10 gave after the learned potential's quench.", "known_error": "It was 4% from the measured density (root mean square) in 45 oxide glasses and dense films.", "g_per_cm3": 6.85}, "thermal_conductivity": {"method": "Calculated by the harmonic theory of Allen and Feldman, in r²SCAN+rVV10 without spin, by our plane-wave PAW DFT code. That relaxed the cell's atoms again at its volume, to 0.003 eV/Å, and found its force constants by perturbation theory, at 500 eV and Γ. They were interpolated to 4×4×4 wavevectors, with the long-ranged forces of the Born charges. A mode's diffusivity sums its couplings to the others by the heat flux, and we gave that sum's delta function a Gaussian's standard deviation of 1.1 meV, which is four spacings of the lower half of the modes. The modes have Bose–Einstein statistics, and the structure is frozen at every temperature. Anharmonicity, the long free paths of sound waves, any electrons' heat and a film's interfaces are left out.", "known_error": "It usually reads low, and it failed its check on films. For about 55 bulk oxide glasses at room temperature, it gave a median 0.8 of the measured value, and 0.65 to 1.1 for eight in ten. About a quarter of those were measured as diffusivities, which we multiplied by our own heat capacities. For 19 oxide and nitride films the median was 0.8 too, but that range was 0.5 to 1.6, and it predicted the changes between one laboratory's films no better than assuming none. In–Zn and In–Ga–Zn oxides read 0.45 to 0.75, and no oxide of Hf or Zr could be checked. Other temperatures are nearly unchecked, and the cold values can be much lower still, as Si₃N₄'s was at 100 K.", "at_300_k_w_per_m_k": 0.757, "along_x_y_and_z_at_300_k_w_per_m_k": [0.74, 0.706, 0.825], "by_temperature_w_per_m_k": {"100 K": 0.401, "150 K": 0.536, "200 K": 0.634, "250 K": 0.706, "300 K": 0.757, "400 K": 0.821, "500 K": 0.857, "600 K": 0.878}}, "dielectric_response": {"method": "Perturbation theory in r²SCAN+rVV10 by our DFT code, on a shifted 2×2×2 mesh, with the ions' part from the harmonic modes at Γ. One soft mode can dominate that part in a cell.", "known_error": "These weren't themselves checked against measurements. In 356 oxide cells both constants were a median 2% above those of a method in VASP, whose static constant erred by about 25% against measured oxides. That one was 1.6 to 1.8 times too high for five of nine films with much La or Zr, and only 0.4 to 0.6 of the four highest measured constants, those of Nb₂O₅, SrTa₂O₆, LaLuO₃ and a bismuth borate.", "electronic_dielectric_constant": 4.13, "static_dielectric_constant": 13.5, "mean_born_charges_e": {"Hf": 4.91, "In": 3.25, "O": -2.14, "Sn": 4.04, "Zn": 2.22}}, "notes_on_the_results": {"remarks": ["2 of the 6 melts showed Bragg peaks at first, and ended amorphous only when cooled again, faster."]}, "run_times": ["r²SCAN+rVV10 relaxation, perturbation theory with a field and Allen–Feldman sums in our DFT code (98 atoms): 657 s on 16 vCPUs (AMD EPYC)."]}